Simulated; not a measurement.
{"formula": "In2Ga4Sn", "space_group": "Cmmm", "property": "electric field gradients and quadrupole couplings", "method": {"name": "r²SCAN", "program": "dft", "known_error": "In our tests on 74 crystals, 83 quadrupole couplings of various elements lay typically 10% from the measured ones, and within 25% four times in five, though small ones can be far off."}, "notes": ["The gradients are for atoms at rest. Vzz is the tensor's principal value of largest size. A coupling is the size of eQVzz/h, for the isotope's tabulated quadrupole moment Q (Stone, IAEA, INDC(NDS)-0833, 2021). A site's number counts its element's sites in the structure's order.", "Spin–orbit coupling is left out, which can move the gradients at and beside In and Sn. In our tests it moved some heavy elements' by next to nothing, and Bi's in Bi₂Se₃ by over half.", "The remaining notes are on the crystal's structure and ground state.", "r²SCAN puts grey tin, the reference for Sn, about 0.1 eV per atom too far below white tin, the metal (against the real difference in Mehl et al., arXiv:2010.07168). So a metal's formation energy can be about 0.1 eV too high for each Sn atom, as our fit to measured intermetallics also finds, with a wide scatter. That changes its energy above the hull only where elemental Sn is a competing phase."], "caution": "Some of these results are doubtful; see the notes after them.", "structure": {"cell": {"a": 3.844, "b": 25.647, "c": 3.122}, "sites": [["In", "4i", 0, 0.2014, 0], ["Ga", "4i", 0, 0.0754, 0], ["Ga", "4j", 0, 0.3707, 0.5], ["Sn", "2c", 0.5, 0, 0.5]], "relaxed_in": "r²SCAN", "starting_structure": "a calculated one from the Alexandria database"}, "values": {"sites": {"In": {"Vzz_1e21_V_per_m2": 2.91, "asymmetry": 0.62, "isotope": "115In", "quadrupole_coupling_size_MHz": 54.3, "highest_NQR_line_MHz": 8.77}, "Ga1": {"Vzz_1e21_V_per_m2": -1.98, "asymmetry": 0.06, "Vzz_axis": "along a", "isotope": "69Ga", "quadrupole_coupling_size_MHz": 8.17, "highest_NQR_line_MHz": 4.09}, "Ga2": {"Vzz_1e21_V_per_m2": -1.53, "asymmetry": 0.19, "Vzz_axis": "along a", "isotope": "69Ga", "quadrupole_coupling_size_MHz": 6.32, "highest_NQR_line_MHz": 3.18}, "Sn": {"Vzz_1e21_V_per_m2": 3.61, "asymmetry": 0.53}}}, "ground_state": {"method": "r²SCAN", "program": "dft", "energy_above_hull_meV_per_atom": 131, "magnetic_order": "none"}, "notes_on_the_results": {"notes": ["At Ga1, a coarser mesh of k-points changes the gradient by 5%.", "By Löwdin's projections, Ga1's p orbital along the axis of Vzz holds 0.61 electrons, and the two across it 0.59 each on average; Ga2's p orbital along the axis of Vzz holds 0.62 electrons, and the two across it 0.61 each on average. These counts move charge from anions to cations, so they compare only between sites with like neighbours, and to about 0.03 electron. In our tests an imbalance of under 0.2 electron followed the gradient poorly.", "At In and Sn, a coarser mesh of k-points may change the gradient by up to a quarter, or by 0.04 × 10²¹ V/m² where it is small.", "The remaining notes are on the crystal's structure and ground state.", "The crystal's relaxation moved far from the starting structure."]}, "run_times": {"this_property": ["r²SCAN single point with electric field gradients, 2 runs (7 atoms): 16 s (1,280 k-points) and 17 s (2,496 k-points) on 16 vCPUs (AMD EPYC).", "r²SCAN single point (7 atoms, 560 k-points): 33 s on 4 vCPUs (AMD EPYC).", "Together these used 11 vCPU-minutes."]}}